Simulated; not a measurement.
{"formula": "SrBi2Ta2O9", "space_group": "Cmc2_1", "property": "infrared spectrum", "method": {"name": "r²SCAN+rVV10, from the harmonic vibrations at Γ and the Born charges, with the response to a field in r²SCAN", "program": "dft", "known_error": "In our tests of r²SCAN on 200 measured infrared and Raman lines of 41 crystals, half of the frequencies were within 1.6% and nine in ten within 7%, soft ones worst, but no intensity was compared with a measurement."}, "notes": ["By symmetry, the optical modes are 20A2, seen in Raman spectra alone; and 21A1 + 19B1 + 21B2, seen in both Raman and infrared spectra.", "Only a few kinds of bond are examined in naming a mode's motion, so it may also stretch others.", "The lines are at their harmonic, transverse frequencies. Stability away from Γ wasn't calculated. Intensities are areas, averaged over directions and for a mole of the formula as it's written. A relative one has the largest as 100, and is null where symmetry forbids the line. Brackets give the direction of the field that is absorbed. Only the main shares of the kinetic energy are given.", "r²SCAN can greatly overstate the polar distortion of a salt of Pb or Bi, and the frequencies and the static permittivity may then be well off.", "The values leave out spin–orbit coupling.", "The remaining notes are on the crystal's structure and ground state.", "A crystal with this formula and space group has been made, but this one began from another, predicted structure, and needn't have the same arrangement of atoms.", "Without spin–orbit coupling, a wide gap in r²SCAN+rVV10 of an oxide of Bi is typically within about 10% of the measured edge of absorption.", "With spin–orbit coupling a gap in r²SCAN+rVV10 is usually too narrow, so it needn't be nearer the real one than the gap without."], "caution": "Some of these results are doubtful; see the notes after them.", "values": {"infrared_active_lines": 61, "strongest_line_cm-1": 605, "its_intensity_km_per_mol": 2908, "total_intensity_km_per_mol": 21925, "highest_polar_longitudinal_frequency_cm-1": 950, "lines": [{"frequency_cm-1": 6, "symmetry": "B2 (∥ b)", "relative_intensity": 0, "raman_active": true, "kinetic_energy": "Bi 52%, Ta 27%"}, {"frequency_cm-1": 16, "symmetry": "B1 (∥ a)", "relative_intensity": 0, "raman_active": true, "kinetic_energy": "Bi 89%"}, {"frequency_cm-1": 22, "symmetry": "A1 (∥ c)", "relative_intensity": 0, "raman_active": true, "kinetic_energy": "Bi 52%, Ta 30%"}, {"frequency_cm-1": 31, "symmetry": "A2", "relative_intensity": null, "raman_active": true, "kinetic_energy": "Bi 91%"}, {"frequency_cm-1": 66, "symmetry": "A2", "relative_intensity": null, "raman_active": true, "kinetic_energy": "Bi 67%, Ta 29%"}, {"frequency_cm-1": 71, "symmetry": "B1 (∥ a)", "relative_intensity": 0, "raman_active": true, "kinetic_energy": "Ta 83%, O 16%"}, {"frequency_cm-1": 71, "symmetry": "A2", "relative_intensity": null, "raman_active": true, "kinetic_energy": "Ta 92%"}, {"frequency_cm-1": 76, "symmetry": "A1 (∥ c)", "relative_intensity": 7, "raman_active": true, "kinetic_energy": "Bi 46%, O 44%"}, {"frequency_cm-1": 77, "symmetry": "A1 (∥ c)", "relative_intensity": 5, "raman_active": true, "kinetic_energy": "O 62%, Bi 28%"}, {"frequency_cm-1": 79, "symmetry": "B2 (∥ b)", "relative_intensity": 2, "raman_active": true, "kinetic_energy": "Bi 74%, O 17%"}, {"frequency_cm-1": 86, "symmetry": "B1 (∥ a)", "relative_intensity": 3, "raman_active": true, "kinetic_energy": "O 66%, Bi 24%"}, {"frequency_cm-1": 91, "symmetry": "B2 (∥ b)", "relative_intensity": 2, "raman_active": true, "kinetic_energy": "O 75%, Bi 19%"}, {"frequency_cm-1": 93, "symmetry": "B1 (∥ a)", "relative_intensity": 2, "raman_active": true, "kinetic_energy": "O 60%, Bi 21%, Ta 17%"}, {"frequency_cm-1": 98, "symmetry": "A1 (∥ c)", "relative_intensity": 0, "raman_active": true, "kinetic_energy": "Bi 72%, O 23%"}, {"frequency_cm-1": 112, "symmetry": "B1 (∥ a)", "relative_intensity": 0, "raman_active": true, "kinetic_energy": "Bi 72%, O 24%"}, {"frequency_cm-1": 114, "symmetry": "A2", "relative_intensity": null, "raman_active": true, "kinetic_energy": "Bi 65%, O 29%"}, {"frequency_cm-1": 119, "symmetry": "A1 (∥ c)", "relative_intensity": 2, "raman_active": true, "kinetic_energy": "O 67%, Ta 31%"}, {"frequency_cm-1": 129, "symmetry": "A2", "relative_intensity": null, "raman_active": true, "kinetic_energy": "Sr 51%, Ta 21%, O 17%"}, {"frequency_cm-1": 134, "symmetry": "B2 (∥ b)", "relative_intensity": 15, "raman_active": true, "kinetic_energy": "Bi 50%, Sr 21%, O 16%"}, {"frequency_cm-1": 135, "symmetry": "A2", "relative_intensity": null, "raman_active": true, "kinetic_energy": "Sr 32%, Ta 26%, O 22%"}, {"frequency_cm-1": 138, "symmetry": "B2 (∥ b)", "relative_intensity": 14, "raman_active": true, "kinetic_energy": "Sr 63%, Ta 23%"}, {"frequency_cm-1": 139, "symmetry": "A1 (∥ c)", "relative_intensity": 29, "raman_active": true, "kinetic_energy": "Sr 47%, Ta 29%, O 24%"}, {"frequency_cm-1": 141, "symmetry": "B2 (∥ b)", "relative_intensity": 4, "raman_active": true, "kinetic_energy": "Sr 41%, Bi 26%, O 20%"}, {"frequency_cm-1": 147, "symmetry": "A2", "relative_intensity": null, "raman_active": true, "kinetic_energy": "O 67%"}, {"frequency_cm-1": 151, "symmetry": "A1 (∥ c)", "relative_intensity": 0, "raman_active": true, "kinetic_energy": "Sr 75%, Ta 18%"}, {"frequency_cm-1": 157, "symmetry": "B1 (∥ a)", "relative_intensity": 0, "raman_active": true, "kinetic_energy": "Sr 62%, O 26%"}, {"frequency_cm-1": 161, "symmetry": "A1 (∥ c)", "relative_intensity": 30, "raman_active": true, "kinetic_energy": "O 84%"}, {"frequency_cm-1": 170, "symmetry": "B2 (∥ b)", "relative_intensity": 18, "raman_active": true, "kinetic_energy": "O 42%, Sr 30%, Ta 27%"}, {"frequency_cm-1": 178, "symmetry": "B1 (∥ a)", "relative_intensity": 7, "raman_active": true, "kinetic_energy": "O 91%"}, {"frequency_cm-1": 183, "symmetry": "A1 (∥ c)", "relative_intensity": 3, "raman_active": true, "kinetic_energy": "O 49%, Ta 33%"}, {"frequency_cm-1": 188, "symmetry": "B1 (∥ a)", "relative_intensity": 6, "raman_active": true, "kinetic_energy": "O 60%, Ta 21%"}, {"frequency_cm-1": 190, "symmetry": "B2 (∥ b)", "relative_intensity": 8, "raman_active": true, "kinetic_energy": "O 70%, Ta 20%"}, {"frequency_cm-1": 211, "symmetry": "B2 (∥ b)", "relative_intensity": 47, "raman_active": true, "kinetic_energy": "O 64%, Ta 28%"}, {"frequency_cm-1": 217, "symmetry": "A2", "relative_intensity": null, "raman_active": true, "kinetic_energy": "O 85%"}, {"frequency_cm-1": 220, "symmetry": "A1 (∥ c)", "relative_intensity": 38, "raman_active": true, "kinetic_energy": "O 86%"}, {"frequency_cm-1": 223, "symmetry": "B1 (∥ a)", "relative_intensity": 2, "raman_active": true, "kinetic_energy": "O 93%"}, {"frequency_cm-1": 228, "symmetry": "A2", "relative_intensity": null, "raman_active": true, "kinetic_energy": "O 84%"}, {"frequency_cm-1": 235, "symmetry": "A1 (∥ c)", "relative_intensity": 0, "raman_active": true, "kinetic_energy": "O 75%"}, {"frequency_cm-1": 240, "symmetry": "B2 (∥ b)", "relative_intensity": 0, "raman_active": true, "kinetic_energy": "O 73%, Ta 21%"}, {"frequency_cm-1": 249, "symmetry": "B1 (∥ a)", "relative_intensity": 16, "raman_active": true, "kinetic_energy": "Ta 54%, O 36%"}, {"frequency_cm-1": 255, "symmetry": "A2", "relative_intensity": null, "raman_active": true, "kinetic_energy": "O 79%, Ta 20%"}, {"frequency_cm-1": 260, "symmetry": "A1 (∥ c)", "relative_intensity": 1, "raman_active": true, "kinetic_energy": "Ta 44%, O 34%"}, {"frequency_cm-1": 267, "symmetry": "A2", "relative_intensity": null, "raman_active": true, "kinetic_energy": "O 60%, Ta 28%"}, {"frequency_cm-1": 278, "symmetry": "B2 (∥ b)", "relative_intensity": 6, "raman_active": true, "kinetic_energy": "O 52%, Ta 35%"}, {"frequency_cm-1": 292, "symmetry": "B1 (∥ a)", "relative_intensity": 41, "raman_active": true, "kinetic_energy": "O 72%"}, {"frequency_cm-1": 299, "symmetry": "A2", "relative_intensity": null, "raman_active": true, "kinetic_energy": "O 53%, Ta 45%"}, {"frequency_cm-1": 300, "symmetry": "A1 (∥ c)", "relative_intensity": 7, "raman_active": true, "kinetic_energy": "O 98%"}, {"frequency_cm-1": 309, "symmetry": "B2 (∥ b)", "relative_intensity": 0, "raman_active": true, "kinetic_energy": "O 78%, Ta 20%"}, {"frequency_cm-1": 318, "symmetry": "B1 (∥ a)", "relative_intensity": 35, "raman_active": true, "kinetic_energy": "O 59%, Ta 34%"}, {"frequency_cm-1": 323, "symmetry": "B2 (∥ b)", "relative_intensity": 0, "raman_active": true, "kinetic_energy": "O 76%, Ta 19%"}, {"frequency_cm-1": 324, "symmetry": "A1 (∥ c)", "relative_intensity": 0, "raman_active": true, "kinetic_energy": "O 70%, Ta 21%"}, {"frequency_cm-1": 350, "symmetry": "B2 (∥ b)", "relative_intensity": 13, "raman_active": true, "kinetic_energy": "O 98%"}, {"frequency_cm-1": 359, "symmetry": "B1 (∥ a)", "relative_intensity": 2, "raman_active": true, "kinetic_energy": "O 96%"}, {"frequency_cm-1": 363, "symmetry": "A1 (∥ c)", "relative_intensity": 0, "raman_active": true, "kinetic_energy": "O 83%"}, {"frequency_cm-1": 368, "symmetry": "A2", "relative_intensity": null, "raman_active": true, "kinetic_energy": "O 99%"}, {"frequency_cm-1": 379, "symmetry": "B2 (∥ b)", "relative_intensity": 8, "raman_active": true, "kinetic_energy": "O 93%"}, {"frequency_cm-1": 388, "symmetry": "A2", "relative_intensity": null, "raman_active": true, "kinetic_energy": "O 94%"}, {"frequency_cm-1": 434, "symmetry": "A1 (∥ c)", "relative_intensity": 0, "raman_active": true, "kinetic_energy": "O 87%"}, {"frequency_cm-1": 435, "symmetry": "B1 (∥ a)", "relative_intensity": 5, "raman_active": true, "kinetic_energy": "O 86%"}, {"frequency_cm-1": 446, "symmetry": "A2", "relative_intensity": null, "raman_active": true, "kinetic_energy": "O 100%"}, {"frequency_cm-1": 446, "symmetry": "B2 (∥ b)", "relative_intensity": 0, "raman_active": true, "kinetic_energy": "O 96%"}, {"frequency_cm-1": 465, "symmetry": "B2 (∥ b)", "relative_intensity": 0, "raman_active": true, "kinetic_energy": "O 100%"}, {"frequency_cm-1": 476, "symmetry": "A1 (∥ c)", "relative_intensity": 0, "raman_active": true, "kinetic_energy": "O 94%"}, {"frequency_cm-1": 482, "symmetry": "A2", "relative_intensity": null, "raman_active": true, "kinetic_energy": "O 99%", "motion": "stretches Ta–O"}, {"frequency_cm-1": 503, "symmetry": "B1 (∥ a)", "relative_intensity": 0, "raman_active": true, "kinetic_energy": "O 95%"}, {"frequency_cm-1": 504, "symmetry": "A1 (∥ c)", "relative_intensity": 46, "raman_active": true, "kinetic_energy": "O 95%"}, {"frequency_cm-1": 560, "symmetry": "B2 (∥ b)", "relative_intensity": 21, "raman_active": true, "kinetic_energy": "O 96%"}, {"frequency_cm-1": 567, "symmetry": "A2", "relative_intensity": null, "raman_active": true, "kinetic_energy": "O 96%"}, {"frequency_cm-1": 569, "symmetry": "B1 (∥ a)", "relative_intensity": 0, "raman_active": true, "kinetic_energy": "O 100%", "motion": "stretches Ta–O"}, {"frequency_cm-1": 585, "symmetry": "A2", "relative_intensity": null, "raman_active": true, "kinetic_energy": "O 99%", "motion": "stretches Ta–O"}, {"frequency_cm-1": 588, "symmetry": "A1 (∥ c)", "relative_intensity": 80, "raman_active": true, "kinetic_energy": "O 100%", "motion": "stretches Ta–O"}, {"frequency_cm-1": 605, "symmetry": "B2 (∥ b)", "relative_intensity": 76, "raman_active": true, "kinetic_energy": "O 100%", "motion": "stretches Ta–O"}, {"frequency_cm-1": 605, "symmetry": "B1 (∥ a)", "relative_intensity": 100, "raman_active": true, "kinetic_energy": "O 98%", "motion": "stretches Ta–O"}, {"frequency_cm-1": 633, "symmetry": "B1 (∥ a)", "relative_intensity": 0, "raman_active": true, "kinetic_energy": "O 100%", "motion": "stretches Ta–O"}, {"frequency_cm-1": 644, "symmetry": "A1 (∥ c)", "relative_intensity": 0, "raman_active": true, "kinetic_energy": "O 100%", "motion": "stretches Ta–O"}, {"frequency_cm-1": 720, "symmetry": "A2", "relative_intensity": null, "raman_active": true, "kinetic_energy": "O 97%", "motion": "stretches Ta–O"}, {"frequency_cm-1": 723, "symmetry": "B2 (∥ b)", "relative_intensity": 0, "raman_active": true, "kinetic_energy": "O 97%", "motion": "stretches Ta–O"}, {"frequency_cm-1": 834, "symmetry": "B1 (∥ a)", "relative_intensity": 46, "raman_active": true, "kinetic_energy": "O 99%", "motion": "stretches Ta–O"}, {"frequency_cm-1": 910, "symmetry": "A1 (∥ c)", "relative_intensity": 0, "raman_active": true, "kinetic_energy": "O 96%", "motion": "stretches Ta–O"}, {"frequency_cm-1": 950, "symmetry": "B2 (∥ b)", "relative_intensity": 0, "raman_active": true, "kinetic_energy": "O 100%", "motion": "stretches Ta–O"}, {"frequency_cm-1": 952, "symmetry": "A2", "relative_intensity": null, "raman_active": true, "kinetic_energy": "O 100%", "motion": "stretches Ta–O"}]}, "structure": {"cell": {"a": 30.001, "b": 5.529, "c": 5.512}, "sites": [["Sr", "4a", 0, 0.2452, 0], ["Bi", "8b", 0.1978, 0.2712, 0.4362], ["Ta", "8b", 0.0691, 0.2536, 0.4998], ["O", "4a", 0, 0.2088, 0.4981], ["O", "8b", 0.0556, 0.499, 0.7497], ["O", "8b", 0.0685, 0.0012, 0.2477], ["O", "8b", 0.131, 0.3241, 0.4983], ["O", "8b", 0.2154, 0.39, 0.7851]], "relaxed_in": "r²SCAN+rVV10", "starting_structure": "a calculated one from the Alexandria database"}, "ground_state": {"method": "r²SCAN+rVV10", "program": "dft", "energy_above_hull_meV_per_atom": 120, "magnetic_order": "none"}, "notes_on_the_results": {"notes": ["The second strongest line, at 588 cm⁻¹, is 80% as strong as the strongest, so a small error could make them change places.", "The Born charges, as means over directions and each element's atoms, are 2.43 for Sr, 3.52 for Bi, 7.91 for Ta and −2.81 for O. A line's dipole needn't follow from the mean Born charges, since their principal values run from 2.59 to 4.69 for Bi and from −6.33 to −0.94 for O.", "The lowest vibration at Γ, at 6 cm⁻¹, is too near zero to tell whether the crystal would distort.", "The remaining notes are on the crystal's structure and ground state.", "The crystal lies 120 meV per atom above another structure of this formula, a measured one (COD 1525918) in space group Cmc2_1 too but with its atoms arranged differently."]}, "run_times": {"this_property": ["r²SCAN+rVV10 finite-difference Γ-point phonons with their ground state (28 atoms, 30 k-points): 12 min on 16 vCPUs (Intel Xeon).", "r²SCAN DFPT permittivity and Born charges with their ground state (28 atoms, 30 k-points, further k-points of its own for the field's response): 61 s on 16 vCPUs (Intel Xeon).", "Together these used 3.5 vCPU-hours."]}}